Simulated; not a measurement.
{"formula": "La2IrO5", "space_group": "I4/m", "property": "lattice thermal conductivity", "of": {"temperature_K": 300}, "method": {"name": "harmonic phonons by finite displacements in r²SCAN", "program": "Our DFT code for the forces and phonopy 4.13 for the interpolation, with our own scripts for the force constants and sums", "known_error": "In our tests of r²SCAN, 11 of 136 crystals with a measured structure had an imaginary mode, and in 7 crystals whose lowest mode was at 20i to 73i cm⁻¹, VASP's lay within 9 cm⁻¹ of it."}, "notes": ["Its magnetic state has less symmetry than its space group, as has any distortion that comes with it, which can split modes, and where it makes two kinds of one named point, the softer is listed.", "Wavevectors q are in the reciprocal axes of the conventional cell.", "The values leave out spin–orbit coupling.", "The remaining notes are on the crystal's structure and ground state.", "The magnetic orders were compared without spin–orbit coupling, which is strong on Ir, and can change which is lowest.", "r²SCAN can choose the wrong magnetic order, or give one to a crystal that really has none."], "caution": "The crystal's structure or ground state is in some doubt; see the notes after the results.", "values": {"conductivity_W_per_m_K": null}, "structure": {"cell": {"a": 9.074, "c": 5.841}, "sites": [["La", "8h", 0.1072, 0.3199, 0], ["Ir", "4e", 0, 0, 0.2658], ["O", "4d", 0, 0.5, 0.25], ["O", "16i", 0.0943, 0.8107, 0.2454]], "relaxed_in": "r²SCAN", "starting_structure": "a calculated one from the Open Quantum Materials Database"}, "ground_state": {"method": "r²SCAN", "program": "our DFT code", "energy_above_hull_meV_per_atom": 28, "magnetic_order": "antiferromagnetic", "kind_of_order_is_decided_in_this_method": false}, "notes_on_the_results": {"notes": ["No conductivity was calculated, since the Boltzmann equation needs every phonon to be real.", "There are imaginary modes at 2 of the 8 wavevectors that were calculated. The lowest calculated mode is 15i cm⁻¹ at q = (1/2, 0, 1/2). It has 87% of its kinetic energy on Ir, and moves the atoms mostly along c. Ir moves furthest. So the crystal would probably distort at 0 K, unless zero-point motion prevents it. Heat can make such a structure stable, which harmonic phonons can't show.", "The remaining notes are on the crystal's structure and ground state.", "The magnetic order is undecided, since the states that were compared may fill their orbitals differently.", "A distortion to a lower symmetry strains the crystal by up to 1.3% and shifts atoms by up to 0.04 Å, which is averaged out in the structure that is given.", "The ground state's band edges weren't searched for again with spin–orbit coupling, so its gap with that may be too wide.", "Without a U, the gap in r²SCAN of a compound with moments on an open d shell can be several times too narrow."]}, "run_times": {"this_property": ["Our DFT code, r²SCAN single point, 217 runs (spin-polarised): from 1.9 min (32 atoms, 144 k-points) to 7.2 min (64 atoms, 72 k-points) on 16 vCPUs (AMD EPYC), summing to 15 h.", "Our DFT code, PBEsol+U single point, 5 runs (32 atoms, spin-polarised): from 22 s (24 k-points) to 62 s (96 k-points) on 16 vCPUs (AMD EPYC), summing to 2.8 min.", "Our DFT code, PBEsol+U search for the lowest filling of the orbitals (32 atoms, 6 k-points, spin-polarised, light settings): 27 s on 4 vCPUs (AMD EPYC).", "Our DFT code, PBEsol+U relaxation, 2 runs (32 atoms, spin-polarised): 69 s (84 k-points, 2 steps) and 85 s (48 k-points, 9 steps) on 16 vCPUs (AMD EPYC).", "Our DFT code, PBEsol+U single point with band energies, 3 runs (32 atoms, 84 k-points, spin-polarised): from 84 s (bands at 30 k-points) to 4.1 min (bands at 190 k-points) on 16 vCPUs (AMD EPYC), summing to 7.0 min.", "phonopy, phonon spectrum and thermal properties from given force constants (16 atoms): 3 s on 4 vCPUs (Intel Xeon).", "phonopy, phonon density of states from given force constants (16 atoms): 3 s on 4 vCPUs (Intel Xeon).", "Together these used 246 vCPU-hours."]}}